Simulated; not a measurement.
{"formula": "MnCO3", "space_group": "R-3c", "property": "the elastic constants, and the bulk, shear and Young's moduli, in a hybrid", "method": {"name": "small strains in a hybrid, starting from the crystal as relaxed in r²SCAN0", "program": "dft", "run_in": "r²SCAN0", "as_run": ["The DFT code strained the relaxed crystal in r²SCAN0. Its stresses aren't corrected for its coarse k-mesh, since r²SCAN may not hold this insulator's state."], "by_quantity": ["bulk modulus: r²SCAN0, Hill's mean"], "in_general": "The crystal is strained slightly along each independent direction, in the hybrid that relaxed it and its own magnetic order. Each cell's atoms are relaxed on a coarse k-mesh, and r²SCAN's change of stress on a fine one corrects for that, except in a magnetic or correlated insulator, or where a strain nearly closes r²SCAN's gap. The moduli are Hill's means at 0 K. The DFT code relaxes the crystal and each strained cell's atoms, and gives the stresses. Our own scripts combine them and fit the constants."}, "caution": "Some of these results are doubtful; see the notes after them.", "values": {"bulk_modulus_in_GPa": 117, "shear_modulus_in_GPa": 50, "Young's_modulus_in_GPa": 132}, "structure": {"cell": {"a": 4.754, "c": 15.572}, "sites": [["Mn", "6b", 0, 0, 0], ["C", "6a", 0, 0, 0.25], ["O", "18e", 0.2681, 0, 0.25]], "relaxed_in": "r²SCAN0", "starting_structure": "a measured one from the Crystallography Open Database"}, "notes_on_the_results": {"notes": ["The DFT code strained the relaxed crystal in r²SCAN0. Its stresses aren't corrected for its coarse k-mesh, since r²SCAN may not hold this insulator's state.", "Elastic constants in GPa (atoms relaxed under strains of about 1%, x along a and y in the plane of a and b): C₁₁ = 230, C₁₂ = 97.8, C₁₃ = 78.8, C₃₃ = 132, C₄₄ = 46.1, C₁₄ = 19.5.", "A polycrystal, by Hill's mean: bulk modulus 117 GPa, shear modulus 50.2 GPa, Young's modulus 132 GPa, Poisson's ratio 0.31."]}, "run_times": {"this_calculation": ["r²SCAN0 relaxation in a fixed cell for the elastic constants, 5 runs (10 atoms, 36 k-points, spin-polarised): from 83 s (2 steps) to 6.3 min (5 steps) on 16 vCPUs, summing to 15 min."]}}